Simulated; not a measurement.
{"formula": "NbNiGa", "space_group": "F-43m", "property": "Pockels effect", "method": {"name": "r²SCAN perturbation theory for χ⁽²⁾, the Raman tensors, the Born charges and the vibrations at Γ, in a clamped cell at 0 K and at low optical frequency", "program": "The DFT code, with our own scripts for combining those by Veithen, Gonze and Ghosez's formula", "known_error": "The error of these figures isn't known, since our tests against measurement counted no such run."}, "notes": ["A direction in square brackets is a lattice vector's.", "The remaining notes are on the crystal's structure and ground state.", "In an intermetallic compound, boride, carbide or silicide of a transition metal, the gap in r²SCAN can be too wide as well as too narrow."], "caution": "Some of these results are doubtful; see the notes after them.", "values": {"largest_r_pm_per_V": null, "largest_n3r_pm_per_V": null, "largest_n3r_over_the_permittivity_along_the_field_pm_per_V": null}, "structure": {"cell": {"a": 5.71}, "sites": [["Nb", "4a", 0, 0, 0], ["Ni", "4c", 0.25, 0.25, 0.25], ["Ga", "4b", 0.5, 0.5, 0.5]], "relaxed_in": "r²SCAN", "starting_structure": "a calculated one from the Alexandria database"}, "ground_state": {"method": "r²SCAN", "program": "dft", "energy_above_hull_meV_per_atom": 0, "magnetic_order": "none"}, "notes_on_the_results": {"notes": ["This run failed a check, so its figures are only in these notes, as calculated, and aren't given as values. In r²SCAN the least direct gap is only 0.33 eV, under our limit of 0.7 eV, below which a response of third order depends strongly on the gap, and may not be converged.", "The electrons' response keeps r²SCAN's own gap, which is about 0.3 eV on its k-mesh, though a mesh can miss the band edges. The cell is clamped, as above its acoustic resonances, so the part that a piezoelectric strain adds is left out.", "r in pm/V, with its electrons' and its ions' parts in brackets, and x, y and z along a, b and c: r₄₁ = +8.28 (+8.40, −0.11), and symmetry gives the rest.", "The largest coefficient for any polarisation of the light and direction of the field is 9.57 pm/V, for light polarised along [111] and a field along [111]. The clamped permittivity along that field is 36.5.", "Of that coefficient, taken as positive, the electrons give +9.69 pm/V and the ions −0.13. The ions' largest parts come from the vibrations at 271 cm⁻¹ (−0.11 pm/V, with its kinetic energy 71% on Ni and 25% on Nb) and 222 cm⁻¹ (−0.01 pm/V, with 65% on Ga and 33% on Nb).", "The electrons' refractive index n at low frequency is 5.384. A field E changes the refractive index n by −n³rE/2.", "The product n³r reaches 1493 pm/V, for about the same light and field as r.", "The ratio of n³r to the clamped permittivity along the field reaches 40.9 pm/V, for about the same light and field as r."]}, "run_times": {"this_property": ["r²SCAN DFPT Raman tensors and χ⁽²⁾ with their ground state (3 atoms, 6×6×6 k-mesh, 11×11×11 k-mesh for the density and further k-points of its own for the field's response): 83 s on 16 vCPUs (AMD EPYC).", "r²SCAN DFPT Γ-point phonons, permittivity and Born charges with their ground state (3 atoms, 9×9×9 k-mesh, 14×14×14 k-mesh for the density and further k-points of its own for the field's response): 39 s on 4 vCPUs (AMD EPYC).", "Together these used 25 vCPU-minutes."]}}